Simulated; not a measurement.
{"formula": "FePd2Ag", "space_group": "P4/mmm", "property": "Bader charges", "method": {"name": "r²SCAN, with Bader's analysis of the density", "program": "our DFT code", "known_error": "In our tests on over 100 crystals, our DFT code's and VASP's mean charges of an element differed by 0.01 e in the median, and by about 0.3 e at most, in perchlorates, where our DFT code's match a calculation with all the electrons."}, "notes": ["A Bader charge is not an oxidation state: in a salt it's usually smaller, and in an alloy it also counts how the atoms share the space.", "Our own script averages the atoms' charges, and gives any maximum of the density on a bond between two like atoms of a non-metal or metalloid to those atoms.", "Electrons between the atoms, as in an electride, count as an atom's unless the density has a maximum there.", "The remaining notes are on the crystal's structure and ground state.", "r²SCAN can give a metal moments that are too large, or that the real one lacks, and can choose the wrong order."], "values": {"mean_charges_e": {"Fe": 0.77, "Pd": -0.41, "Ag": 0.06}, "mean_basin_volumes_Å3": {"Fe": 10.4, "Pd": 16.8, "Ag": 16.2}}, "structure": {"cell": {"a": 2.907, "c": 7.122}, "sites": [["Fe", "1a", 0, 0, 0], ["Pd", "2h", 0.5, 0.5, 0.2223], ["Ag", "1b", 0, 0, 0.5]], "relaxed_in": "r²SCAN", "starting_structure": "a calculated one from the Alexandria database"}, "ground_state": {"method": "r²SCAN", "program": "our DFT code", "energy_above_hull_meV_per_atom": 0, "magnetic_order": "ferromagnetic"}, "run_times": {"this_property": ["Our DFT code, r²SCAN single point with Bader charges (4 atoms, 4,096 k-points, spin-polarised): 90 s on 4 vCPUs (AMD EPYC)."]}}